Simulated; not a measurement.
{"formula": "BaMgPtAl", "space_group": "R3m", "property": "plasma frequency and Fermi velocity", "method": {"name": "r²SCAN", "program": "The DFT code and BoltzTraP2 26.3.1", "known_error": "In our tests on 28 metals, its plasma frequencies missed the measured ones by 13% in the median and were mostly too high, most of all in the magnets Fe and FeSn, at 1.7 and 2.6 times the measured."}, "notes": ["BoltzTraP2 interpolated the bands from 517 irreducible k-points. The sums over the Fermi surface are at 300 K, without spin–orbit coupling. The plasma frequency is Drude's, unscreened. All electrons are taken to have one mean free path λ, which isn't calculated. Correlations that make electrons heavier are left out."], "values": {"plasma_frequency_eV": 4.16, "rms_fermi_velocity_1e5_m_per_s": 6.22, "resistivity_times_mean_free_path_1e-16_ohm_m2": 19.8, "lowest_plasma_frequency_eV": 1.0, "highest_plasma_frequency_eV": 5.04, "resistivity_times_mean_free_path_along_best_axis_1e-16_ohm_m2": 13.7, "resistivity_times_mean_free_path_along_worst_axis_1e-16_ohm_m2": 191}, "structure": {"cell": {"a": 4.455, "c": 18.722}, "sites": [["Ba", "3a", 0, 0, 0], ["Mg", "3a", 0, 0, 0.1833], ["Pt", "3a", 0, 0, 0.4661], ["Al", "3a", 0, 0, 0.7956]], "relaxed_in": "r²SCAN", "starting_structure": "a calculated one from the Alexandria database"}, "ground_state": {"method": "r²SCAN", "program": "dft", "energy_above_hull_meV_per_atom": 97, "magnetic_order": "none"}, "notes_on_the_results": {"notes": ["The plasma frequency is 5.04 eV in the ab plane and 1.00 along c, with a root mean square of 4.16. On their own k-mesh, these sums have 0.46 states per eV and atom at the Fermi level.", "The resistivity times λ is 13.7 × 10⁻¹⁶ Ω m² in the ab plane and 191 along c, with a harmonic mean of 19.8."]}, "run_times": {"this_property": ["r²SCAN single point with band energies, 4 runs (4 atoms, 500 k-points): from 8 s (bands at 213 k-points) to 22 s (bands at 320 k-points) on 4 vCPUs (AMD EPYC), summing to 57 s.", "r²SCAN single point with band energies (4 atoms, 500 k-points, bands at 517 k-points): 10 s on 16 vCPUs (AMD EPYC).", "BoltzTraP2, band interpolation and Boltzmann transport, 3 runs (4 atoms, 3 bands): from 6 s (98 irreducible k-points) to 7 s (517 irreducible k-points) on 4 vCPUs (AMD EPYC), summing to 20 s.", "Together these used 7.8 vCPU-minutes."]}}